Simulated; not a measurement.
{"formula": "MnNiSb4", "space_group": "P2/m", "property": "relaxed structure and formation energy", "method": {"name": "r²SCAN", "program": "dft", "known_error": "On magnetic metals in our tests, it missed measured formation enthalpies by 0.08 eV per atom and volumes by 2% on average. Its competing phases and elements may have used any of our builds. Put on one zero, their energies agreed within 0.13 meV per atom in nine of ten, but about one magnetic run in fifty ended in another state."}, "notes": ["A learned potential took the relaxation's first steps, and DFT finished it. No distortion of lower symmetry was looked for, except any that an order of spins or orbitals brings, so the crystal may be unstable against one.", "The values with spin–orbit coupling rest on a further run, with no atom moved and the spins started along c. All the others leave it out.", "The hull is built from a list of measured and predicted phases of these elements, in the same method. Most of those were relaxed by a learned potential and then loosely by DFT, which in a few left the potential's cell as it was.", "In our tests the cohesive energies of 22 transition metals missed by 0.4 eV per atom on average, and a compound carries its elements' errors in proportion.", "The states at the Fermi level are averaged over about 0.1 eV.", "A label such as Sb1 counts that element's sites, in the structure's order.", "Our list of phases has no other structure of this formula, so none was compared.", "r²SCAN can give a metal moments that are too large, or that the real one lacks, and can choose the wrong order."], "values": {"formation_energy_eV_per_atom": -0.139, "energy_above_hull_meV_per_atom": 51, "cohesive_energy_eV_per_atom": 3.15, "band_gap_eV": 0.0, "states_at_fermi_level_per_eV_per_atom": 0.39, "unenhanced_sommerfeld_coefficient_mJ_per_K2_per_mol_of_atoms": 0.91, "density_g_per_cm3": 7.34, "volume_Å3_per_atom": 22.64, "magnetic_order": "antiferromagnetic", "kind_of_order_is_decided_in_this_method": true, "net_moment_μB_per_formula_unit": 0.0, "formation_energy_with_spin_orbit_eV_per_atom": -0.138, "band_gap_with_spin_orbit_eV": 0.0, "states_at_fermi_level_with_spin_orbit_per_eV_per_atom": 0.38, "dimensions_of_bonding": 3, "is_polar": false, "nearest_neighbours_Å": {"Ni–Sb": 2.54, "Mn–Sb": 2.71}, "neighbours": {"Mn": "6 Sb at 2.71 Å [octahedron, angles 87 to 93°]", "Ni": "6 Sb (2 at 2.54 and 4 at 2.58 Å) [octahedron, angles 85 to 95°]", "Sb1": "2 Ni at 2.58 Å, 1 Mn at 2.71 Å and 1 Sb at 2.89 Å", "Sb2": "1 Ni at 2.54 Å, 2 Mn at 2.71 Å and 1 Sb at 2.88 Å"}, "shortest_distances_of_other_pairs_Å": {"Mn–Mn": 3.82, "Ni–Ni": 3.82}, "lowest_mixture_of_other_formulas": [{"formula": "MnNiSb", "space_group": "F-43m", "share_of_atoms": 0.5, "formation_energy_eV_per_atom": -0.38, "structure_is_from": "the Materials Project"}, {"formula": "Sb", "share_of_atoms": 0.5}], "energy_above_that_mixture_meV_per_atom": 51}, "structure": {"cell": {"a": 5.452, "b": 3.818, "c": 6.527, "beta": 90.18}, "sites": [["Mn", "1a", 0, 0, 0], ["Ni", "1h", 0.5, 0.5, 0.5], ["Sb", "2m", 0.2175, 0, 0.3742], ["Sb", "2n", 0.3036, 0.5, 0.852]], "relaxed_in": "r²SCAN", "before_relaxation": {"source": "a calculated one from the Open Quantum Materials Database", "space_group": "P2/m", "cell": {"a": 5.729, "b": 3.403, "c": 6.552, "beta": 90.09}, "sites": [["Mn", "1a", 0, 0, 0], ["Ni", "1h", 0.5, 0.5, 0.5], ["Sb", "2m", 0.1979, 0, 0.3583], ["Sb", "2n", 0.3038, 0.5, 0.857]]}}, "notes_on_the_results": {"notes": ["The formation energy is relative to antiferromagnetic δ-Mn (lower in r²SCAN than its usual form), ferromagnetic fcc Ni and rhombohedral Sb."]}, "run_times": {"relaxation_and_ground_state": ["The learned potential PET-OMat, first guess at the structure, which DFT may not use (6 atoms): 9 s on 4 vCPUs (AMD EPYC).", "r²SCAN single point, 8 runs (6 atoms, spin-polarised): from 13 s (72 k-points) to 24 s (320 k-points, light settings) on 4 vCPUs (AMD EPYC), summing to 2.9 min.", "r²SCAN single point, 12 runs (spin-polarised): from 11 s (12 atoms, 160 k-points, light settings) to 20 s (12 atoms, 336 k-points) on 16 vCPUs (AMD EPYC), summing to 2.7 min.", "r²SCAN relaxation, 4 runs (spin-polarised): from 16 s (6 atoms, 280 k-points, 6 steps) to 24 s (6 atoms, 288 k-points, 8 steps) on 16 vCPUs (AMD EPYC), summing to 82 s.", "r²SCAN single point with band energies (12 atoms, 336 k-points, bands at 253 k-points, spin-polarised): 58 s on 16 vCPUs (AMD EPYC).", "r²SCAN single point with density of states (12 atoms, 72 k-points, 576-point k-mesh for the density of states, spin-polarised): 27 s on 16 vCPUs (AMD EPYC).", "r²SCAN+SOC single point with density of states (12 atoms, 72 k-points, 576-point k-mesh for the density of states): 87 s on 16 vCPUs (AMD EPYC).", "Together these used 2.0 vCPU-hours."]}}